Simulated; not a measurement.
{"formula": "Cs2AgSbCl6", "space_group": "Fm-3m", "property": "each d shell's own U and V, and the gap and moments with them", "method": {"name": "linear response for U and V, starting from the crystal as relaxed in r²SCAN+rVV10", "program": "dft", "settings": {"element": "Ag"}, "run_in": "PBEsol+U+V", "as_run": ["Linear response in the DFT code, in PBEsol, gives this crystal no U. Ag has a full d shell, with every orbital at least 98% filled, and a full shell barely responds to a shift of its levels, so that a U from it would mean nothing."], "in_general": "U, the repulsion within a d shell, and V, that with the ligands' p shells, come from their occupations' response to shifted levels, self-consistently in PBEsol, on the ground state's structure and magnetic order. A U belongs to its functional and orbitals, here the 2+ ions'. Gaps missed measured ones by 0.7 eV on average. A 3d oxide's valence top can be falsely O p, as in LiCoO₂. The DFT code calculates the states, their responses and each U and V. Our own scripts take means, gaps and orbitals' shares from its outputs, and the middle of any V that it gives only as a range."}, "values": {"mean_U_by_linear_response_in_eV": null, "mean_V_to_the_ligands_by_linear_response_in_eV": null, "band_gap_by_PBEsol+U+V_in_eV": null, "largest_moment_of_an_atom_by_PBEsol+U+V_in_μB": null, "d_share_of_the_valence-band_top_by_PBEsol+U+V_in_%": null}, "structure": {"cell": {"a": 10.616}, "sites": [["Cs", "8c", 0.25, 0.25, 0.25], ["Ag", "4a", 0, 0, 0], ["Sb", "4b", 0.5, 0.5, 0.5], ["Cl", "24e", 0.2512, 0, 0]], "relaxed_in": "r²SCAN+rVV10", "starting_structure": "a measured one from the Crystallography Open Database"}, "notes_on_the_results": {"notes": ["Linear response in the DFT code, in PBEsol, gives this crystal no U. Ag has a full d shell, with every orbital at least 98% filled, and a full shell barely responds to a shift of its levels, so that a U from it would mean nothing."]}, "run_times": {"this_calculation": ["PBEsol+U+V ground state (10 atoms, 2×2×2 k-mesh): 3 s on 4 vCPUs (AMD EPYC)."]}}